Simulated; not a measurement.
{"formula": "KCuSbBr6", "space_group": "C2", "property": "relaxed structure and formation energy", "method": {"name": "r²SCAN+rVV10", "program": "dft"}, "notes": ["A learned potential took the relaxation's first steps, and DFT finished it. No distortion of lower symmetry was looked for, except any that an order of spins or orbitals brings, so the crystal may be unstable against one.", "The values with spin–orbit coupling rest on a further run, with no atom moved and the spins started along c. All the others leave it out.", "The hull is built from a list of measured and predicted phases of these elements, in the same method. Most of those were relaxed by a learned potential and then loosely by DFT, which in a few left the potential's cell as it was.", "In our tests the cohesive energies of 22 transition metals missed by 0.4 eV per atom on average, and a compound carries its elements' errors in proportion.", "A label such as Br1 counts that element's sites, in the structure's order.", "The formation energy is relative to bcc K, fcc Cu, rhombohedral Sb and solid Br₂.", "Our list of phases has no other structure of this formula, so none was compared.", "r²SCAN binds monovalent Cu in halides too weakly against divalent Cu and the metal, by 0.3 to 0.5 eV for each Cu atom in our tests against measurement. So it makes the real CuCl, CuBr and CuI unstable, and halides with less Cu too stable.", "Its gap is called direct or indirect in the zone of the magnetic cell, which is twice as large as the crystal's primitive cell and folds its bands.", "Without a U, the gap in r²SCAN+rVV10 of a compound with moments on an open d shell can be several times too narrow.", "r²SCAN+rVV10 can choose the wrong magnetic order, or give one to a crystal that really has none."], "caution": "Some of these results are doubtful; see the notes after them.", "structure": {"cell": {"a": 7.323, "b": 11.773, "c": 6.864, "beta": 95.63}, "sites": [["K", "2a", 0, 0, 0], ["Cu", "2b", 0, 0.3161, 0.5], ["Sb", "2b", 0, 0.6594, 0.5], ["Br", "4c", 0.1183, 0.4594, 0.7357], ["Br", "4c", 0.183, 0.8011, 0.7544], ["Br", "4c", 0.1757, 0.1696, 0.6948]], "relaxed_in": "r²SCAN+rVV10", "before_relaxation": {"source": "a calculated one from the Alexandria database", "space_group": "C2", "cell": {"a": 7.652, "b": 11.859, "c": 7.231, "beta": 97.66}, "sites": [["K", "2a", 0, 0, 0], ["Cu", "2b", 0, 0.3125, 0.5], ["Sb", "2b", 0, 0.6579, 0.5], ["Br", "4c", 0.1115, 0.4555, 0.7305], ["Br", "4c", 0.1743, 0.7975, 0.7534], ["Br", "4c", 0.1841, 0.1664, 0.6759]]}}, "values": {"formation_energy_eV_per_atom": -0.835, "energy_above_hull_meV_per_atom": 60, "cohesive_energy_eV_per_atom": 2.69, "band_gap_eV": 0.45, "gap_is_direct": false, "least_direct_gap_eV": 0.55, "density_g_per_cm3": 3.97, "volume_Å3_per_atom": 32.72, "magnetic_order": "antiferromagnetic", "kind_of_order_is_decided_in_this_method": false, "net_moment_μB_per_formula_unit": 0.0, "formation_energy_with_spin_orbit_eV_per_atom": -0.829, "band_gap_with_spin_orbit_eV": 0.42, "dimensions_of_bonding": 3, "is_polar": true, "nearest_neighbours_Å": {"Cu–Br": 2.44, "Sb–Br": 2.68, "K–Br": 3.22}, "neighbours": {"K": "6 Br (2 at 3.22 and 4 at 3.25 Å) [KBr₆ octahedron, angles 79 to 104°]", "Cu": "6 Br (2 at 2.44, 2 at 2.47 and 2 at 3.04 Å) [CuBr₆ octahedron, uneven bonds, angles 83 to 100°]", "Sb": "6 Br (2 at 2.68, 2 at 2.84 and 2 at 2.94 Å) [SbBr₆ octahedron, angles 74 to 103°]", "Br1": "1 Cu at 2.44 Å, 1 Sb at 2.94 Å and 1 K at 3.22 Å", "Br2": "1 Sb at 2.68 Å, 1 Cu at 3.04 Å and 1 K at 3.25 Å", "Br3": "1 Cu at 2.47 Å, 1 Sb at 2.84 Å (Cu–Br–Sb 101°) and 1 K at 3.25 Å"}, "lowest_mixture_of_other_formulas": [{"formula": "K3Sb2Br9", "space_group": "P2_1/c", "share_of_atoms": 0.518, "formation_energy_eV_per_atom": -1.264, "structure_is_by_analogy": true}, {"formula": "CuBr2", "space_group": "C2/m", "share_of_atoms": 0.333, "formation_energy_eV_per_atom": -0.422, "structure_is_from": "the Materials Project"}, {"formula": "SbBr3", "space_group": "Pnma", "share_of_atoms": 0.148, "formation_energy_eV_per_atom": -0.663, "structure_is_from": "the Materials Project"}], "energy_above_that_mixture_meV_per_atom": 60}, "notes_on_the_results": {"notes": ["The lowest orders that were compared lie within 1 meV per magnetic atom of each other, so in this method the crystal would order only below about 10 K, if at all, unless other pairs of spins couple more strongly.", "Through its 6 Br, Cu shares edges with 3 Sb. Through its 6 Br, Sb shares edges with 3 Cu. That count leaves out K.", "The magnetic order is undecided, since the lowest states are too close to rank with confidence.", "The gap depends on the order: in r²SCAN+rVV10 and on the same k-points, another state, with a net moment of 1.0 μB per formula unit, has a gap that is 0.12 eV narrower."], "on_the_method": {"known_error": "On compounds with a large volume per atom in our tests, it missed measured formation enthalpies by 0.06 eV per atom and volumes by 1.7% on average. Its competing phases and elements may have used any of our builds. Put on one zero, their energies agreed within 0.13 meV per atom in nine of ten, but about one magnetic run in fifty ended in another state."}}, "run_times": {"relaxation_and_ground_state": ["The learned potential PET-MAD, first guess at the structure, which DFT may not use (9 atoms): 7 s on 4 vCPUs (AMD EPYC).", "r²SCAN+rVV10 single point, 2 runs (9 atoms): 16 s (72 k-points, light settings) and 23 s (36 k-points, spin-polarised) on 4 vCPUs (Intel Xeon).", "r²SCAN+rVV10 single point, 11 runs (spin-polarised): from 8 s (9 atoms, 96 k-points, light settings) to 60 s (18 atoms, 64 k-points) on 16 vCPUs, summing to 3.0 min.", "r²SCAN+rVV10 relaxation (9 atoms, 60 k-points, spin-polarised, 7 steps): 25 s on 16 vCPUs (Intel Xeon).", "r²SCAN+rVV10 single point with band energies, 4 runs (18 atoms, spin-polarised): from 19 s (24 k-points, bands at 13 k-points) to 1.8 min (64 k-points, bands at 93 k-points) on 16 vCPUs (Intel Xeon), summing to 3.9 min.", "r²SCAN+rVV10+SOC single point with band energies (18 atoms, 24 k-points, bands at 13 k-points): 41 s on 16 vCPUs (Intel Xeon).", "Together these used 2.2 vCPU-hours."]}}